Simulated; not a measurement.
{"formula": "Ca2Zn3Al", "space_group": "Cm", "property": "plasma frequency and Fermi velocity", "method": {"name": "r²SCAN", "program": "Our DFT code and BoltzTraP2 26.3.1", "known_error": "In our tests on 28 metals, its plasma frequencies missed the measured ones by 13% in the median and were mostly too high, most of all in the magnets Fe and FeSn, at 1.7 and 2.6 times the measured."}, "notes": ["BoltzTraP2 interpolated the bands from 440 irreducible k-points. The sums over the Fermi surface are at 300 K, without spin–orbit coupling. The plasma frequency is Drude's, unscreened. All electrons are taken to have one mean free path λ, which isn't calculated. Correlations that make electrons heavier are left out."], "values": {"plasma_frequency_eV": 4.23, "rms_fermi_velocity_1e5_m_per_s": 6.31, "resistivity_times_mean_free_path_1e-16_ohm_m2": 18.8, "lowest_plasma_frequency_eV": 3.23, "highest_plasma_frequency_eV": 4.82, "resistivity_times_mean_free_path_along_best_axis_1e-16_ohm_m2": 14.6, "resistivity_times_mean_free_path_along_worst_axis_1e-16_ohm_m2": 29.1}, "structure": {"cell": {"a": 10.506, "b": 4.49, "c": 7.328, "beta": 132.79}, "sites": [["Ca", "2a", 0, 0, 0], ["Ca", "2a", 0.0974, 0, 0.6027], ["Zn", "2a", 0.3856, 0, 0.5855], ["Zn", "2a", 0.3851, 0, 0.1954], ["Zn", "2a", 0.7118, 0, 0.027], ["Al", "2a", 0.7139, 0, 0.403]], "relaxed_in": "r²SCAN", "starting_structure": "a calculated one from the Alexandria database"}, "ground_state": {"method": "r²SCAN", "program": "our DFT code", "energy_above_hull_meV_per_atom": 0, "magnetic_order": "none"}, "repeats": [{"of": "a sum over the Fermi surface", "report": ["Fermi surface at 300 K, on the structure that our DFT code relaxed, by BoltzTraP2 on VASP's bands in r²SCAN without spin–orbit coupling.", "The plasma frequency is 4.82 eV along b, 4.49 normal to the bc plane and 3.23 along c, with a root mean square of 4.24. The root-mean-square velocity is 6.33 × 10⁵ m/s. On its own k-mesh and at 300 K, this sum has 0.36 states per eV and atom at the Fermi level.", "With one mean free path for all electrons, the resistivity times that path is 14.6 × 10⁻¹⁶ Ω m² along b, 17.6 normal to the bc plane and 29.1 along c, with a harmonic mean of 18.8.", "Each run chooses its own uniform k-mesh, which here has 1,620 points, so part of any difference from another run may be the mesh's."], "run_times": {"this_calculation": ["BoltzTraP2, band interpolation and Boltzmann transport, 2 runs (6 atoms, 4 bands): 9 s (440 irreducible k-points) and 10 s (163 irreducible k-points) on 4 vCPUs (AMD EPYC)."]}}], "notes_on_the_results": {"notes": ["The plasma frequency is 4.82 eV along b, 4.49 normal to the bc plane and 3.23 along c, with a root mean square of 4.23. On their own k-mesh, these sums have 0.36 states per eV and atom at the Fermi level.", "The resistivity times λ is 14.6 × 10⁻¹⁶ Ω m² along b, 17.6 normal to the bc plane and 29.1 along c, with a harmonic mean of 18.8."]}, "run_times": {"this_property": ["Our DFT code, r²SCAN single point with band energies (6 atoms, 360 k-points, bands at 163 k-points): 25 s on 4 vCPUs (AMD EPYC).", "Our DFT code, r²SCAN single point with band energies, 2 runs (6 atoms, 360 k-points): 13 s (bands at 440 k-points) and 16 s (bands at 320 k-points) on 16 vCPUs (AMD EPYC).", "BoltzTraP2, band interpolation and Boltzmann transport, 2 runs (6 atoms, 4 bands): 10 s (163 irreducible k-points) and 10 s (440 irreducible k-points) on 4 vCPUs (AMD EPYC).", "Together these used 11 vCPU-minutes."]}}